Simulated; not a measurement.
{"step": "Co(CO)4* → Co(CO)3* + CO*", "covered_by": "N(CH3)2*, 3 in the cell, or 2.7 a nm²", "face": "CoSi₂(111)", "about": "Part of a network of reactions for the thermal atomic layer deposition of CoSi2 on itself. The slab was cut from the crystal at rev-vdW-DF2's lattice (a = 5.349 Å), and is 10.7 Å thick, with its lowest 50% of atoms held and Si outermost. In rev-vdW-DF2 it had the lowest surface energy of 18 endings of 9 low-index faces that aren't polar, each in its smallest cell, at chemical potentials midway between those of the film's equilibria with its two neighbouring solids. In rev-vdW-DF2's tests of this slab with Cl, CO and an adatom, a finer k-mesh than the energies' moved an energy of adsorption by up to 0.02 eV (1.6%), a wider cell (where the site was the same) by 0.01 eV (1.2%), and more held layers by 0.09 eV (7.5%), where the percentages are of those energies' mean size.", "method": "Plane-wave PAW DFT in our DFT code. rev-vdW-DF2 made the structures and vibrations, from starts that learned potentials proposed, and r²SCAN+rVV10, optB88-vdW and RPBE are single points on those structures. optB88-vdW is close kin to rev-vdW-DF2, so their agreement shows little. RPBE has no dispersion, so it binds large fragments too weakly, to the slab and to each other. A star marks what is adsorbed. Energies are electronic, with no zero-point energy unless they say so. PET-MAD ran with D3 dispersion. The slab is Co36Si72, with its lowest 54 atoms held, in a cell of 1.12 nm² by 27.5 Å, with a dipole correction. Its k-mesh is 2×2 shifted for structures and 3×3 shifted for energies, which are extrapolated from a Gaussian smearing of 0.2 eV. Each energy had a search for lower electronic states. rev-vdW-DF2's also tested for a magnet, and the other methods have spin only where it found one. In a bond or a structure the slab's atoms are marked (s) and the layer's (l), and z is from the slab's highest atom under the layer alone. Atoms count as bonded within 1.22 times the sum of their covalent radii plus 0.1 Å, and hollows of different stacking aren't told apart. Wavenumbers are with the slab held still, so by the reduced mass the stretch of a bond to one of its atoms is too low, by up to about half where that atom is much the lighter. The layer is held still too, so the stretch of a heavy atom's bond to one of its light atoms can be several times too low. The layer's copies are spectators, and whatever the equation names is added to them. Every structure has that same count, which stay whole on the slab but are arranged anew, and its energy is taken against the layer alone, as its own search arranged it, which needn't be the lowest way. What is added can squeeze the spectators into the rest of a small cell, which can cost more than on a wide face at this coverage. Only a metal atom that is added, bare or in a complex, may bond to spectators, and not if one of its ligands is their like. Any other bond to one counts as another species, and so as another step. Whether such a layer would form, or last at a process's temperature, isn't tested here. Each reactant and product is at its lowest found, in a cell of its own with the whole layer. But Co(CO)4* was sought by landing the free molecule, so a lower form may lie behind a barrier. A path may pass through such a form, and the values still count from the given one.", "the_layer_alone_in_rev-vdW-DF2": {"copies_by_their_bonds": {"N to 1 Co and 1 Si": 3}}, "search": "The learned potential PET-MAD began 18 scans and 40 guesses with the bonds half made, tried tops in 112 further arrangements of the spectators, and refined the lowest. DFT tried 3 of its lowest paths, and a lower one may exist. Moves between sites, of the spectators too, are taken to be faster than the step.", "known_errors": ["Against 15 barriers of small molecules on Ru, Rh, Ir and NiAl, derived from measurements (three are those of functionals that match molecular beams, one of them RPBE), the mean absolute error was 0.41 eV (46% of the mean size) in rev-vdW-DF2, 0.50 (55%) in r²SCAN+rVV10, 0.35 (39%) in optB88-vdW and 0.16 (18%) in RPBE. On average rev-vdW-DF2 put the 7 from the gas 0.56 eV (77%) too low, the 5 splittings on the surface 0.29 eV (31%) too low and the 3 recombinations 0.28 eV (22%) too high. In rev-vdW-DF2, 29 differences between them of over 0.2 eV (0.87 on average) were 58% off, and 86% had the right sign. So rev-vdW-DF2 missed our pass mark (0.2 eV and 25%, with differences under 50% off and 85% right in sign). RPBE met it. Trends between faces are barely tested. No measured case had a halogen, a precursor or a large ligand, or was on Mo or a silicide.", "In all 26 whole reactions that were checked against tabulated enthalpies (of metal halides, carbonyls and RuO₄), all four methods put the way from the gaseous precursor to the film too far uphill, by a mean 1.6 to 1.9 eV a molecule (47% to 57% of the mean size). Their spread doesn't show this error, and how it's shared among the steps is unknown.", "That check is of clean faces. Among spectators only two values were checked, water's binding among O on Ru and CO's barrier to burning among O on Rh (with 0.44 of a layer, against the measured 0.5), and the mean absolute error was 0.18 eV (20% of the mean size) in rev-vdW-DF2, 0.33 (37%) in r²SCAN+rVV10, 0.18 (21%) in optB88-vdW and 0.27 (30%) in RPBE. These are too few for a pass.", "A lower arrangement may exist. A fragment that is no step's reactant has seldom had such a start.", "Of 161 random states and tops on covered faces, a search twice as long from another seed found one lower by over 0.1 eV for 29 (18%), by 1.12 eV at most, and only a higher one for 25. It found one for 1 of the 2 that had none.", "In 14 random cases with no spin in the narrower cells, VASP's r²SCAN+rVV10 gave the saddles' heights over their two ends within 0.008 eV of this program's on average (1.0% of their mean size), and 0.04 eV at worst."], "outcome": "The top is a saddle that was converged on DFT's forces, with a negative curvature along its mode. DFT relaxations from its two sides gave the structures before and after it. Those could stop at 0.05 eV/Å, so either may be a shelf and no true minimum.", "top_above_the_reactants_eV": {"covered": {"rev-vdW-DF2": 0.37, "r²SCAN+rVV10": 0.37, "optB88-vdW": 0.4, "RPBE": 0.42, "range": "0.05 eV, 13% of their mean size (0.03 eV without RPBE)"}}, "top_above_the_free_molecule_eV": {"covered": {"rev-vdW-DF2": -1.62, "r²SCAN+rVV10": -1.75, "optB88-vdW": -1.64, "RPBE": 0.42, "range": "2.17 eV, 160% of their mean size (0.13 eV without RPBE)", "signs": "differ, but only by RPBE's"}}, "entrance": "PET-MAD pressed the molecule through the layer onto the slab and lifted it off in several ways, and DFT relaxed only the highest point of the lowest one or two, with the height of its centre held and springs that keep its bonds from stretching far, which can raise it. A point whose layer then moved by over 0.8 Å is passed over, so the easiest way in may be lower. It lay 4.8 Å from the slab, and at -0.61 eV against the free molecule in rev-vdW-DF2. So no clear barrier over the gas was seen, but the potential may hide one further in.", "rates": {"about": "By transition-state theory, at kT/h over the highest in free energy of the top and the two sides, with no tunnelling, diffusion or count of equivalent paths. Where two fragments meet, a constant is per site, and is to be multiplied by both coverages. The adsorbate's atoms vibrate harmonically on a rigid slab, with imaginary modes and those under 50 cm⁻¹ raised to that, which understates the entropy of what is loosely bound. They leave out the layer's own vibrations and the entropy of its arrangements. The products apart have no energy here, so no rise to them is counted.", "°C": [200, 300, 400], "forward": {"rev-vdW-DF2_zero_point_change_to_the_top_eV": -0.02, "rev-vdW-DF2_prefactor_over_the_top_at_300_°C_per_s": "3.1e+12", "log10_rate_constant_per_s": {"rev-vdW-DF2": [8.8, 9.4, 9.9], "r²SCAN+rVV10": [8.7, 9.4, 9.9], "optB88-vdW": [8.4, 9.2, 9.7], "RPBE": [8.2, 9.0, 9.5], "range": [0.6, 0.4, 0.4], "range_without_RPBE": [0.4, 0.2, 0.2]}}, "from_the_gas": {"about": "Of an ideal gas that is trapped at every collision, and then either leaves or takes this step, on 15 sites a nm². It assumes a free way to where the path begins, which may be a ready hole in the layer, so the real chance may be orders of magnitude lower.", "collisions_per_site_and_s_at_10_Pa": [6200.0, 5600.0, 5200.0], "log10_chance_per_collision_if_the_way_in_is_free": {"rev-vdW-DF2": [0.0, 0.0, 0.0], "r²SCAN+rVV10": [0.0, 0.0, 0.0], "optB88-vdW": [0.0, 0.0, 0.0], "RPBE": [-12.0, -11.1, -10.4], "range": [12.0, 11.1, 10.4], "range_without_RPBE": [0.0, 0.0, 0.0]}}}, "in_rev-vdW-DF2": {"apart": {"Co(CO)4*": "Co to 1 Si; C to 1 Co and 2 Si; O to 1 Si"}, "along_the_path": {"before": {"eV_against_the_top_on_the_structures_mesh": -0.34, "parting_Co1–C2_Å": 1.92, "bonded": "Co to 1 Si; C to 1 Co and 2 Si; O to 1 Si"}, "top": {"eV_against_the_top_on_the_structures_mesh": 0.0, "parting_Co1–C2_Å": 2.2, "bonded": "Co to 1 Si; C to 1 Co and 1 Si"}, "after": {"eV_against_the_top_on_the_structures_mesh": -1.13, "parting_Co1–C2_Å": 3.63, "bonded": "Co to 1 Co and 2 Si; C to 1 Co"}}, "at_the_top": {"bonds_to_the_slab_Å": {"Co1–Si(s)": [2.28], "C2–Co(s)": [1.9], "C2–Si(s)": [2.13]}, "own_bonds_Å": {"Co1–C2": 2.2, "C2–O3": 1.23, "Co1–C4": 1.76, "C4–O5": 1.16, "Co1–C6": 1.78, "C6–O7": 1.16, "Co1–C8": 1.78, "C8–O9": 1.16}, "bader_charge_e": -1.06, "bader_charges_e": {"Co1": 0.45, "C2": 0.36, "O3": -1.12, "C4": 0.94, "O5": -1.14, "C6": 0.88, "O7": -1.14, "C8": 0.86, "O9": -1.15}, "work_function_eV": {"the_layer_alone": 3.5, "with_it": 4.25}, "wavenumbers_cm-1": "43i 56 70 80 86 88 96 117 154 177 240 274 345 352 388 445 469 482 489 519 537 544 556 1454 1920 1935 1989", "to_the_nearest_spectators_Å": ["O9–H(l) 2.44", "C6–H(l) 2.46", "O3–H(l) 2.66"], "structure_Å": "Co1 0.00 0.00 1.98; C2 2.03 0.06 1.15; O3 2.91 -0.41 1.88; C4 0.56 -1.43 2.84; O5 0.89 -2.37 3.42; C6 -1.67 -0.35 2.48; O7 -2.63 -0.66 3.06; C8 0.27 1.56 2.79; O9 0.42 2.51 3.45; Si(s) 0.51 -0.72 -0.13; Co(s) 2.40 0.54 -0.65; H(l) 2.26 4.04 2.98; H(l) -3.10 1.46 1.61; H(l) 5.07 -1.72 2.70"}}, "notes": ["On the clean face's lowest proposed path DFT found no saddle, as it only falls towards the products, so there is no top to compare."], "run_times": ["a search for a fragment's layers with the learned potential PET-MAD (189 atoms): 5,840 s on 16 vCPUs (AMD EPYC).", "anneals by molecular dynamics, and relaxations with a learned potential, and not DFT (135 atoms): 109 s on one shared H100.", "relaxations with a learned potential, and not DFT (135 atoms): 1 s on one shared H100.", "rev-vdW-DF2 relaxation of a slab in our DFT code, 5 runs (135 atoms): 63 to 287 s each on 16 vCPUs (AMD EPYC, Intel Xeon).", "rev-vdW-DF2 single point on a slab in our DFT code, with a search for lower electronic states, 4 runs (135 to 144 atoms): 34 to 343 s each on 16 vCPUs (AMD EPYC).", "a search for a fragment's poses with the learned potential PET-MAD (117 atoms): 2,709 s on 16 vCPUs (AMD EPYC).", "a search for a step's saddles with the learned potential PET-MAD, 2 runs (117 to 144 atoms): 1,729 to 6,215 s each on 16 vCPUs (AMD EPYC, Intel Xeon).", "a search for a fragment's poses among spectators with the learned potential PET-MAD (144 atoms): 1,654 s on 16 vCPUs (Intel Xeon).", "rev-vdW-DF2 search for a saddle and its ends in our DFT code, with the learned potential PET-MAD choosing the steps (144 atoms): 2,461 s on 16 vCPUs (Intel Xeon).", "r²SCAN+rVV10 single point on a slab in our DFT code, with a search for lower electronic states, 2 runs (135 to 144 atoms): 256 to 282 s each on 16 vCPUs (Intel Xeon).", "optB88-vdW single point on a slab in our DFT code, with a search for lower electronic states, 2 runs (135 to 144 atoms): 136 to 201 s each on 16 vCPUs (Intel Xeon).", "RPBE single point on a slab in our DFT code, with a search for lower electronic states, 2 runs (135 to 144 atoms): 141 to 165 s each on 16 vCPUs (Intel Xeon).", "rev-vdW-DF2 force constants of an adsorbate by finite differences in our DFT code, 2 runs (144 atoms): 338 to 580 s each on 16 vCPUs (AMD EPYC)."]}